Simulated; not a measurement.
{"formula": "CsTmZnTe3", "space_group": "Cmcm", "property": "point defect", "of": {"defect": "Tm vacancy"}, "method": {"name": "HSE06 supercell at one k-point, with the atoms held where r²SCAN+rVV10 left them after a search in PBEsol, and corrected for its size", "program": "VASP 6.6.1, with our DFT code for the band gap and the permittivities, and pydefect 0.10.1 for the correction", "known_error": "This sort of defect wasn't checked systematically, but donors' levels deeper than 0.1 eV were 0.3 eV from measured ones on average, and anion vacancies' 0.5 eV; it binds localised holes less deeply than our study in r²SCAN, by up to 2 eV in the widest gaps."}, "notes": ["Charges from +1 to −3 were calculated, in a supercell of 48 atoms whose images lie 10.6 Å apart. There, at one mean-value k-point, away from Γ, VASP relaxed 23 defect structures with PBEsol, and then, with r²SCAN+rVV10, the best at each charge that the defect held. A relaxation stops, often at its first step in the second functional, once it is predicted to gain under 4 meV more in the first or 8 meV in the second, and that gain is counted. One that runs out of steps may have up to 50 meV left. The size correction (after Kumagai and Oba) uses a static permittivity of 7.1 to 13.5 by axis.", "At a charge of −1 or above, the vacancy's holes can bond the anions around it in many ways. So further starting structures brought those anions together, or moved one towards the empty site. The most promising new structures, if any, were also relaxed in r²SCAN+rVV10, and count where it finds them clearly lower. A still lower one isn't ruled out.", "The remaining notes are on the crystal's structure and ground state.", "Tm is calculated as trivalent, with its 4f electrons held in the core, so their moment and levels are left out. Its PAW file is pslibrary's, regenerated with an added f projector that was set by agreement with VASP.", "Tm's empty 4f level may really lie below the conduction band, and narrow the gap.", "The gap in r²SCAN+rVV10 is typically 20 to 30% too narrow, by our tests.", "With spin–orbit coupling a gap in r²SCAN+rVV10 is usually too narrow, so it needn't be nearer the real one than the gap without.", "The ground state's values with spin–orbit coupling are our DFT code's without it, plus the changes that VASP finds in r²SCAN, since our DFT code can't add it with our PAW files that hold 4f electrons in the core."], "caution": "Some of these results are doubtful; see the notes after them.", "values": {"host_band_gap_eV": 2.09, "stable_charges": [1, -1, -3], "further_charges_may_be_stable": true, "transition_levels": [{"charges": "+1/-1", "above_valence_band_eV": 0.55, "below_conduction_band_eV": 1.53}, {"charges": "-1/-3", "above_valence_band_eV": 1.06, "below_conduction_band_eV": 1.03}]}, "structure": {"cell": {"a": 4.346, "b": 16.742, "c": 11.509}, "sites": [["Cs", "4c", 0, 0.2549, 0.25], ["Tm", "4a", 0, 0, 0], ["Zn", "4c", 0, 0.5401, 0.25], ["Te", "4c", 0, 0.9419, 0.25], ["Te", "8f", 0, 0.3784, 0.5547]], "relaxed_in": "r²SCAN+rVV10", "starting_structure": "a measured one from the Crystallography Open Database"}, "ground_state": {"method": "r²SCAN+rVV10", "program": "our DFT code", "energy_above_hull_meV_per_atom": 0, "magnetic_order_without_4f_moments": "none"}, "notes_on_the_results": {"notes": ["VASP then ran HSE06 on six of the defect's structures and on the perfect cell, with the atoms held. Those are the states that were stable in r²SCAN or might become so, and the hybrid hasn't tested any other charge. The valence-band top is the perfect cell's highest level, moved by r²SCAN's step from its k-point to the true top, and the gap of 2.1 eV is HSE06's by our DFT code. These values leave out spin–orbit coupling, which narrows the ground state's gap by 0.24 eV. The 4f electrons of Tm are held in the core, so any band edge, level or trapping that they would bring is left out.", "As the Fermi level rises through the gap, the defect's charge goes from +1 to −1, then −3. (+1/−1) lies 0.55 eV above the valence-band top and 1.53 eV below the conduction-band bottom. It takes more than one electron at once (negative U), and there the charge 0 lies 0.25 eV higher. (−1/−3) lies 1.06 eV above the valence-band top and 1.03 eV below the conduction-band bottom. It takes more than one electron at once (negative U), and there the charge −2 lies 0.13 eV higher.", "Counting from the valence-band top, the study from r²SCAN+rVV10's energies, in the same gap, has (+1/−1) at 0.52 eV; (−1/−2) unsettled at 0.65 eV; (−2/−3) at 1.16 eV. That study's energy at a charge of −2 isn't plain r²SCAN's, whose self-interaction tends to spread a carrier. The trapped hole's energy is taken from its orbital, as calculated in the same structure without that carrier.", "At a charge of −3, its 6 nearest Te (at first 3.04 Å away) move by up to 0.2 Å outwards and 0.1 Å inwards, and its 4 nearest Zn (at first 3.67 Å away) move about 0.15 Å inwards. At a charge of −1, its 6 nearest Te (at first 3.04 Å away) move by up to 0.2 Å outwards and 0.7 Å inwards, and its 4 nearest Zn (at first 3.67 Å away) move about 0.1 Å inwards, and two Te have formed a bond of 2.77 Å. At a charge of +1, one Te atom nearby moves 2.4 Å, into the empty site, and then has 4 Te at 2.99 to 3.11 Å and 2 Zn at 3.60 to 3.64 Å.", "With self-interaction taken out, the study in r²SCAN traps a hole 1.16 eV from the valence-band top, at a charge of −2. Methods can differ by half an eV or more on such a carrier, even on one structure.", "No charge more positive than +1 was calculated, though one was stable low in the gap for most such vacancies that we took further, so a level may be missing. At a charge of +1 it has in effect become Te on Tm's site beside a vacancy of Te. No barrier to that change was calculated, so a plain vacancy may persist, with other levels. Only the nearest neighbours are listed, so longer bonds may be left out.", "The remaining notes are on the crystal's structure and ground state.", "The ground state's band edges weren't searched for again with spin–orbit coupling, so its gap with that may be too wide."]}, "run_times": {"this_property": ["Our DFT code, r²SCAN single point, 2 runs (12 atoms): 7 s (24 k-points) and 13 s (120 k-points) on 4 vCPUs (AMD EPYC).", "Our DFT code, r²SCAN single point with band energies (12 atoms, 24 k-points, bands at 49 k-points): 9 s on 16 vCPUs (Intel Xeon).", "Our DFT code, r²SCAN single point with band energies, 2 runs (12 atoms): 7 s (24 k-points, bands at 8 k-points) and 18 s (81 k-points, bands at 4 k-points) on 4 vCPUs.", "Our DFT code, HSE06 single point with band energies (12 atoms, 24 k-points, bands at 1 k-point): 2.1 min on 16 vCPUs (Intel Xeon).", "Our DFT code, r²SCAN DFPT Γ-point phonons, permittivity and Born charges with their ground state (12 atoms, 48 k-points, 768-point k-mesh for the field's response in a reduced basis): 4.2 min on one H100 GPU.", "pydefect, finite-size charge corrections, 38 runs: 2 to 7 s each on 4 vCPUs, summing to 1.7 min.", "Its runs, timed or not, include those on the perfect crystal, and the semilocal search for the defect's structures."]}}